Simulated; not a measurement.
{"formula": "Na14Cd2O9", "space_group": "P-3", "property": "point defect", "of": {"defect": "Co on Cd's site"}, "method": {"name": "r²SCAN supercell at one k-point, searched from several starting structures in PBEsol, corrected for its size, and set against HSE06's band edges", "program": "VASP 6.6.1, with our DFT code for the band edges and the permittivity, and pydefect 0.10.1 for the correction", "known_error": "Twenty-nine levels of Ti to Cu, nearly all in tetrahedral semiconductors, were 0.2 eV from measured ones on average, but both in gaps of over 3.5 eV were 0.8 too high; formation energies were 0.5 eV off for Schottky and Frenkel pairs, nearly all in halides, and a like calculation of neutral oxygen vacancies was 0.8 eV off."}, "notes": ["Charges from +3 to −1 were calculated, in a supercell of 75 atoms whose images lie 11.5 Å apart. There, at one mean-value k-point, away from Γ, VASP relaxed 24 defect structures with PBEsol, and then, with r²SCAN, the best at each charge that the defect held. A relaxation stops, often at its first step in the second functional, once it is predicted to gain under 4 meV more in the first or 8 meV in the second, and that gain is counted. One that runs out of steps may have up to 50 meV left. The size correction (after Kumagai and Oba) uses a static permittivity of 6.6 to 7.7 by axis.", "Where Co has a partly filled d or f shell, its levels are less sure, since r²SCAN misplaces such a shell.", "The remaining notes are on the crystal's structure and ground state.", "The gap of an oxide of Zn, Cd, In or tetravalent Sn in r²SCAN is often half the real one."], "caution": "Some of these results are doubtful; see the notes after them.", "structure": {"cell": {"a": 6.728, "c": 9.374}, "sites": [["Na", "2c", 0, 0, 0.2539], ["Na", "6g", 0.0411, 0.3583, 0.0922], ["Na", "6g", 0.0609, 0.6867, 0.4094], ["Cd", "2d", "1/3", "2/3", 0.7403], ["O", "1a", 0, 0, 0], ["O", "2d", "1/3", "2/3", 0.9753], ["O", "6g", 0.0388, 0.6947, 0.6598]], "relaxed_in": "r²SCAN", "starting_structure": "a calculated one from the Materials Project"}, "values": {"host_band_gap_eV": 2.89, "stable_charges": [2, 1, 0], "transition_levels": [{"charges": "+2/+1", "above_valence_band_eV": 0.67, "below_conduction_band_eV": 2.21}, {"charges": "+1/0", "above_valence_band_eV": 2.06, "below_conduction_band_eV": 0.83}], "formation_energy_with_fermi_level_at_valence_band_top_eV": {"+2": -2.46, "+1": -1.78, "0": 0.28}, "formation_energy_with_fermi_level_in_mid_gap_eV": -0.34, "growth_for_these_energies": {"favours_the_defect": "most", "chemical_potentials_from_elements_at_0_K_eV": {"Co": -0.13, "Cd": -0.01}, "in_equilibrium_with": ["solid Na₂O from the Materials Project", "solid Na₆CdO₄ from Alexandria", "solid Na₂Cd₁₁ from the Materials Project", "solid Na₇Co₂O₆ from the Materials Project"]}, "unpaired_electrons": {"+2": 5, "+1": 4, "0": 3}, "capture_of_a_carrier": {"charge_before": 0, "captures": "hole", "zero_phonon_line_eV": 2.06, "relaxation_energy_eV": 1.06, "mean_phonon_energy_meV": 54, "huang_rhys_factor": 19.8, "classical_barrier_to_nonradiative_capture_eV": 0.23, "emission_peak_if_radiative_eV": 1.0, "emission_width_at_300_K_eV": 0.64}}, "ground_state": {"method": "r²SCAN", "program": "our DFT code", "energy_above_hull_meV_per_atom": 2, "magnetic_order": "none"}, "notes_on_the_results": {"notes": ["Aligned by the mean electrostatic potential, HSE06's valence-band top lies 0.69 eV below r²SCAN's, and its conduction-band bottom 0.19 eV above r²SCAN's, whose gap is 2.00 eV with the supercell's settings. Unless it is said below, a deep level stays put while those edges move, so its depth changes by that edge's shift.", "At a charge of +1, with four unpaired electrons and 77% of the atoms' spin on one Co, it has 4 O at 1.91 Å, where Cd had 4 O at 2.21 Å. At a charge of 0, with three unpaired electrons and 89% of the atoms' spin on one Co, it has 4 O at 2.05 Å, where Cd had 4 O at 2.21 Å. At a charge of +2, with five unpaired electrons and 66% of the atoms' spin on one Co, it has 4 O at 1.83 Å, where Cd had 4 O at 2.21 Å.", "These energies put the crystal 2 meV per atom above its competing phases of other formulas, which is within the functional's error, so it is taken as level with them, which narrows the chemical potentials' range or fixes them.", "At a charge of 0 the defect can capture a hole from the valence-band top, which frees 2.06 eV. The atoms then move, by 1.6 amu^½ Å in mass-weighted distance, and give 1.06 eV to phonons, so the emission peaks at 1.00 eV. Of that relaxation, 0.35 eV is the correction for the cell's size, mostly for the ions' polarisation beyond it. The motion and its forces are only those within the cell. By the forces that set off that motion, the phonons' mean energy is 54 meV, and so the Huang–Rhys factor is 20. That makes the band 0.56 eV wide at half its height in the cold, and 0.64 eV at 300 K. The two states' parabolas cross 0.23 eV up, which is the classical barrier to capture without light. Any error in HSE06's gap passes into these energies. Stiff modes rule the phonons' mean energy, so the Huang–Rhys factor is a lower bound. This isn't the light of a transition within Co's own d or f shells, which wasn't calculated. The hole is taken from its band's edge, though by this method it first traps itself in this crystal, by 0.66 eV, which would lower the zero-phonon line by as much. In our tests in GaN, this method's emission peaks were 0.15 to 0.9 eV too low.", "With the Fermi level at the valence-band top, the formation energy is −0.95 eV at a charge of +3 and 5.85 eV at −1. By these runs those charges are never stable, and in a larger cell the defect may not keep them.", "O₂ is taken as no richer than at 1000 K and 1 bar, and all else is at 0 K. With the Fermi level less than 1.78 eV above the valence-band top its energy is below zero, so it would form until it had pushed the Fermi level back.", "The level (+2/+1) lies inside r²SCAN's own valence band, and would leave the gap if it moved with that edge to HSE06's. By this method, the last hole at a charge of +2 is bound hardly more deeply, if at all, than one that traps itself in the perfect crystal, which gains 0.66 eV with its self-interaction avoided. So it may belong or pass to the host, and that charge may not be stable. Only the nearest neighbours are listed, so longer bonds may be left out. HSE06 often makes so wide a gap too narrow, by a few tenths of an eV or, in the widest, by over 2 eV, so levels may lie further from one edge or both than is given, and one just inside the true gap may be missed. The edges' error also passes into the formation energies of charged states, and of those with a shallow or localised carrier."]}, "run_times": {"this_property": ["Our DFT code, r²SCAN single point (25 atoms, 24 k-points): 13 s on 4 vCPUs (AMD EPYC).", "Our DFT code, HSE06 single point (25 atoms, 24 k-points): 55 s on 16 vCPUs (AMD EPYC).", "Our DFT code, r²SCAN single point with band energies (25 atoms, 48 k-points, bands at 4 k-points): 16 s on 4 vCPUs (AMD EPYC).", "Our DFT code, r²SCAN DFPT Γ-point phonons, permittivity and Born charges with their ground state (25 atoms, 48 k-points, further k-points of its own for the field's response): 73 s on 16 vCPUs (AMD EPYC).", "pydefect, finite-size charge corrections, 28 runs: 2 to 4 s each on 4 vCPUs, summing to 72 s.", "Its runs, timed or not, include those on the perfect crystal, and any on an element, but not those behind its hull of competing phases."]}}